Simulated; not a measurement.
{"material": "GaN with Sc on 16.7% of the cation sites, as a (0001) film at +1% biaxial strain", "series": ["GaN with n Sc on cation sites, in a cell of 48 formula units, as a film at +1% strain: the number n changes", "GaN with 8 Sc on cation sites, in a cell of 48 formula units, as a film: the strain changes", "GaN with 8 X on cation sites, in a cell of 48 formula units, as a film at +1% strain: the element X changes"], "method": "Plane-wave PAW DFT in our DFT code, with static nuclei, in a neutral periodic cell of 48 formula units, Ga40Sc8N48. Structures were searched with the learned potential PET-MAD, which also proposed the steps, and relaxed on r²SCAN+rVV10's forces at the k-point (¼, ¼, ¼). Values in r²SCAN, PBEsol and LDA are each relaxed again in that functional, on its own lattice, and HSE06's are single points on the r²SCAN+rVV10 structures. Energies, gaps and charges are taken on four k-points that include Γ, after a search for lower electronic states, which also tries spin in the main method, and in the others if the gap is narrow. A gap is between the last filled and the first empty level there, a defect's included. The smooth cutoff is centred at 570 eV, or 510 eV in HSE06. The film is a bulk cell with no surfaces, whose plane is held at this strain from the same composition's stress-free wurtzite phase (positive is tensile). Its height is free. The cations are in one fixed quasi-random arrangement. Coordinations are Hoppe's effective ones, with their weighted bond lengths. The layered structure is the wurtzite's own cell, relaxed with each column's mean buckling held at zero, so it needn't be a minimum. Two cells' levels are lined up by the mean electrostatic potential at their N atoms. There is no vibrational, surface or interface energy.", "known_errors": ["The checks against measurements give mean differences, for r²SCAN+rVV10 unless another method is named. Our marks were set beforehand. A value's is in brackets, and changes between compositions or stresses have to be within 50% of their size, with 80% going the right way.", "The lattice constant a, against AlScN and GaScN films: 0.8% off on 13 values (mark 1%); the changes are 31% off; 9 of 9 go the right way. This met our marks.", "The ratio c/a, against AlScN, AlBN, GaScN and ZnMgO films: 0.9% off on 20 values (mark 1.5%); the changes are 33% off; 12 of 12 go the right way. This met our marks.", "The HSE06 gap, against AlScN, AlBN, AlYN and ZnMgO films: 12% off on 13 values (mark 10%); the changes are 39% off; 7 of 8 go the right way. This missed our marks.", "The dopant's share past which rock salt is lower than wurtzite, against where it first appears in films: 33% off on 4 values (mark 25%). This missed our marks. It's 49% against 35 to 40% in AlScN, 37% against 58% in ZnMgO, and 19% against 30% in AlCrN.", "Other dopants weren't checked, nor the effects of vacancies or strain.", "VASP's r²SCAN+rVV10 differs by 1% on 7 energies (of 339 meV per formula unit on average).", "In undoped crystals, on 33 energies (of 350 meV per formula unit on average), the differences from the RPA are 3% for r²SCAN+rVV10, 5% for r²SCAN, 9% for PBEsol, 6% for LDA and 4% for HSE06.", "A doped cell's stress-free phases are searched twice, the second time harder. So a lower form may remain.", "Another quasi-random arrangement of the dopants changed 36 energies between phases by 5% on average, and 27 meV per formula unit at most."], "energy_over_the_wurtzite_phase_meV_per_formula_unit": {"layered hexagonal (held flat)": {"r²SCAN+rVV10": 395.4, "r²SCAN": 396.3, "PBEsol": 373.2, "LDA": 388.1, "HSE06": 402.9, "methods_agree_on_the_sign": "yes"}}, "lowest_of_these": {"r²SCAN+rVV10": "wurtzite", "r²SCAN": "wurtzite", "PBEsol": "wurtzite", "LDA": "wurtzite", "HSE06": "wurtzite"}, "changes": {"from": "GaN with Sc on 16.7% of the cation sites, as a (0001) film at 0% biaxial strain", "the layered hexagonal (held flat) phase's energy over the wurtzite phase's, in meV per formula unit": {"r²SCAN+rVV10": -53.6, "r²SCAN": -49.6, "PBEsol": -51.7, "LDA": -55.5, "HSE06": -50.5, "methods_agree_on_the_sign": "yes"}, "the wurtzite phase's gap, in eV": {"r²SCAN+rVV10": -0.15, "r²SCAN": -0.15, "PBEsol": -0.15, "LDA": -0.15, "HSE06": -0.16, "methods_agree_on_the_sign": "yes"}, "the wurtzite phase's last filled and first empty levels, in eV": {"HSE06": [0.09, -0.07]}}, "phases": {"wurtzite": {"search": "PET-MAD relaxed 17 starts, of which 17 kept this phase, and r²SCAN+rVV10 refined 1.", "r²SCAN+rVV10": {"a_A": 3.267, "c_A": 5.157, "c_over_a": 1.578, "mean_u": 0.3839, "least_and_most_buckling_of_a_column_A": [0.45, 0.64], "volume_per_cation_site_A3": 23.84, "by_element": {"Ga": {"coordination": 4.0, "bond_A": 1.96, "bader_charge_e": 1.65}, "Sc": {"coordination": 4.0, "bond_A": 2.079, "bader_charge_e": 1.9}, "N": {"coordination": 3.9, "bond_A": 1.975, "bader_charge_e": -1.69}}, "mean_stress_in_the_plane_GPa": 3.6}, "r²SCAN": {"a_A": 3.274, "c_A": 5.169}, "PBEsol": {"a_A": 3.27, "c_A": 5.163}, "LDA": {"a_A": 3.24, "c_A": 5.116}, "gap_eV": {"r²SCAN+rVV10": 2.56, "r²SCAN": 2.56, "PBEsol": 2.11, "LDA": 2.34, "HSE06": 3.4}}, "layered hexagonal (held flat)": {"r²SCAN+rVV10": {"a_A": 3.267, "c_A": 4.851, "c_over_a": 1.485, "mean_u": 0.5, "least_and_most_buckling_of_a_column_A": [0.0, 0.0], "volume_per_cation_site_A3": 22.43, "by_element": {"Ga": {"coordination": 3.1, "bond_A": 1.874, "bader_charge_e": 1.69}, "Sc": {"coordination": 4.1, "bond_A": 2.055, "bader_charge_e": 1.89}, "N": {"coordination": 3.2, "bond_A": 1.895, "bader_charge_e": -1.73}}, "mean_stress_in_the_plane_GPa": -14.8}, "r²SCAN": {"a_A": 3.274, "c_A": 4.9}, "PBEsol": {"a_A": 3.27, "c_A": 4.856}, "LDA": {"a_A": 3.24, "c_A": 4.801}, "gap_eV": {"r²SCAN+rVV10": 2.29, "r²SCAN": 2.24, "PBEsol": 1.81, "LDA": 2.07, "HSE06": 3.09}, "last_filled_and_first_empty_levels'_shifts_from_the_wurtzite_phase_eV": {"HSE06": [0.61, 0.3]}}}, "r²SCAN+rVV10_structure_of_the_wurtzite_phase": {"cell_A": [[9.802, 0.0, 0.0], [0.0, 11.318, 0.0], [0.0, 0.0, 10.313]], "fractional_positions": {"Ga": "0.0015 0.0005 0.0007; 0.1651 0.2484 0.9999; 0.9994 0.1641 0.2510; 0.1626 0.4118 0.2500; 0.9961 0.0001 0.5012; 0.1618 0.2496 0.5013; 0.9986 0.1669 0.7506; 0.1640 0.4135 0.7514; 0.0043 0.5020 0.9992; 0.1620 0.7530 0.0008; 0.0020 0.6702 0.2513; 0.1610 0.9200 0.2497; 0.9966 0.4991 0.5031; 0.1602 0.7533 0.5010; 0.9981 0.6671 0.7498; 0.1624 0.9199 0.7519; 0.3303 0.9999 0.0027; 0.4994 0.2509 0.0022; 0.3311 0.1702 0.2490; 0.5027 0.4085 0.2526; 0.5034 0.2460 0.4995; 0.3316 0.1629 0.7519; 0.3318 0.4947 0.0075; 0.4985 0.7516 0.9992; 0.5027 0.9218 0.2516; 0.5058 0.7521 0.5027; 0.4993 0.9184 0.7498; 0.8344 0.2501 0.9993; 0.6683 0.1629 0.2523; 0.6716 0.9988 0.5029; 0.8338 0.2499 0.5024; 0.6686 0.1664 0.7492; 0.8370 0.4179 0.7532; 0.6643 0.4992 0.9990; 0.8396 0.7498 0.9999; 0.8364 0.9185 0.2519; 0.6730 0.5003 0.5043; 0.8343 0.7497 0.5022; 0.6724 0.6701 0.7522; 0.8381 0.9155 0.7498", "Sc": "0.3323 0.0009 0.4932; 0.5013 0.4122 0.7452; 0.3302 0.6709 0.2405; 0.3302 0.4976 0.4880; 0.3302 0.6687 0.7492; 0.6678 0.0003 0.9937; 0.8359 0.4143 0.2449; 0.6680 0.6698 0.2453", "N": "0.9991 0.0024 0.1900; 0.1629 0.2478 0.1892; 0.9977 0.1648 0.4415; 0.1512 0.4105 0.4383; 0.9988 0.0030 0.6907; 0.1653 0.2476 0.6920; 0.9993 0.1662 0.9400; 0.1668 0.4143 0.9420; 0.0105 0.5073 0.1873; 0.1563 0.7595 0.1883; 0.9986 0.6646 0.4418; 0.1542 0.9150 0.4380; 0.0012 0.5001 0.6935; 0.1551 0.7573 0.6902; 0.0017 0.6656 0.9387; 0.1659 0.9184 0.9420; 0.3316 0.0025 0.1961; 0.5017 0.2445 0.1920; 0.3314 0.1783 0.4376; 0.5136 0.4109 0.4447; 0.3304 0.9981 0.6947; 0.4994 0.2360 0.6879; 0.3328 0.1664 0.9429; 0.4970 0.4165 0.9468; 0.3336 0.4872 0.2009; 0.5003 0.7631 0.1863; 0.3327 0.6783 0.4461; 0.5117 0.9148 0.4409; 0.3244 0.4955 0.6883; 0.5100 0.7544 0.6923; 0.3303 0.6633 0.9562; 0.4893 0.9139 0.9385; 0.6692 0.9998 0.1949; 0.8336 0.2391 0.1882; 0.6698 0.1640 0.4427; 0.8339 0.4154 0.4466; 0.6702 0.9993 0.6959; 0.8338 0.2516 0.6925; 0.6664 0.1772 0.9376; 0.8357 0.4182 0.9455; 0.6579 0.4952 0.1870; 0.8438 0.7561 0.1885; 0.6689 0.6654 0.4471; 0.8341 0.9152 0.4425; 0.6772 0.5055 0.6942; 0.8358 0.7513 0.6915; 0.6682 0.6680 0.9448; 0.8444 0.9120 0.9379"}}, "run_times": ["one phase's search with PET-MAD, and its r²SCAN+rVV10 relaxations in our DFT code (96 atoms): 117 s on 4 vCPUs (AMD EPYC).", "one phase's search with PET-MAD, and its r²SCAN+rVV10 relaxations in our DFT code (96 atoms): 120 s on 8 vCPUs (AMD EPYC).", "one phase's r²SCAN+rVV10 relaxations in our DFT code as a clamped film, with starts and steps from PET-MAD (96 atoms): 118 s on 8 vCPUs (AMD EPYC).", "one route's r²SCAN+rVV10 relaxations and elastic bands in our DFT code, with starts and steps from PET-MAD (96 atoms): 465 s on 8 vCPUs (AMD EPYC).", "r²SCAN+rVV10 single points in our DFT code, with a search for lower electronic states and Bader charges (96 atoms): 951 s on 8 vCPUs (Intel Xeon).", "the phases, bands and saddle relaxed again in r²SCAN, in our DFT code, with steps from PET-MAD (96 atoms): 583 s on 8 vCPUs (AMD EPYC).", "r²SCAN single points in our DFT code, with a search for lower electronic states (96 atoms): 418 s on 8 vCPUs (Intel Xeon).", "the phases, bands and saddle relaxed again in PBEsol, in our DFT code, with steps from PET-MAD (96 atoms): 720 s on 8 vCPUs (Intel Xeon).", "PBEsol single points in our DFT code, with a search for lower electronic states (96 atoms): 107 s on 8 vCPUs (Intel Xeon).", "the phases, bands and saddle relaxed again in LDA, in our DFT code, with steps from PET-MAD (96 atoms): 489 s on 8 vCPUs (AMD EPYC).", "LDA single points in our DFT code, with a search for lower electronic states (96 atoms): 438 s on 8 vCPUs (Intel Xeon).", "HSE06 single points in our DFT code, with a search for lower electronic states (96 atoms): 1,110 s on 16 vCPUs (AMD EPYC)."]}